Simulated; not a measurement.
{"material": "P4₂/mnm TiO₂(101) on Fm-3m Pt(111), which rearranged", "what": "A dielectric film's permittivity, and the inverse capacitance of its ideal interface, calculated in r²SCAN+rVV10", "check_against_measurements": "The interface capacitance from this method failed its check against measurements, so it is only an ideal, abrupt interface's and shouldn't be taken for a real device's. On six measured capacitors it did worse than guessing, being about 60 m²/F too low for two of amorphous Al₂O₃, for which sapphire stood in, and from 7 too low to 9 too high for the others. The permittivities were far better than guessing, but also missed the bars that were set beforehand: the static one through a few crystals with soft modes, and the electronic one narrowly.", "cell": {"method": "Both lattices are from r²SCAN+rVV10 in VASP, and the electrode is strained to fit the film. This is the pair's smallest fit, whose faces needn't be those that would grow. The learned potential PET-MAD, with D3's dispersion, relaxed 32 placings and chose the endings and how the two lie. r²SCAN+rVV10 in our DFT code then relaxed the stack to 0.01 eV/Å, within any symmetry that it nearly had, and with the electrode's last 3 Å held where that potential left it. The DFT runs have no spin. It wasn't searched for unstable modes, and nothing tests whether the two would react.", "film": {"bulk_lattice_lengths_A": [4.587, 4.587, 2.957], "atoms": 54, "thickness_between_outer_atoms_A": 21.2, "plane_at_the_interface_before_relaxing": "2 O"}, "electrode": {"bulk_lattice_lengths_A": [3.935, 3.935, 3.935], "atoms": 20, "thickness_between_outer_atoms_A": 9.7, "plane_at_the_interface_before_relaxing": "4 Pt", "strain_in_the_plane": "−1.9% and −4.8%"}, "shortest_distance_across": "2.08 Å, from the electrode's Pt to the film's O"}, "warnings": ["Some of these results are doubtful; see the notes after them."], "definitions": "The permittivity is along the film's normal. For a film of thickness t, 1/C per area is t/(ε ε₀) plus this one interface's inverse capacitance, and a capacitor's other interface adds its own. t counts from where the film would begin if all its atoms had the density of its middle, and each Å by which that plane is moved into the film adds 11.29/ε m²/F. A negative value only means that the film acts thinner than t. The added oxide thickness is the same quantity in Å of SiO₂. The electrode's imperfect screening is included. A small part of that, the Fermi level's rise within its bands, was worked out from its levels outside the program. Here t counts from 1.33 Å above the electrode's highest atom. Our DFT code's own output counts t from the input's dielectric_boundary, midway between the two sides, and lacks that small part, so it prints another value.", "with_relaxed_ions": {"method": "r²SCAN+rVV10, on 6×5 k-points with 0.15 eV of Gaussian smearing. A charged sheet over the film draws in 3×10¹² electrons per cm², and the values come from a straight line through the potential's change in the film. The ions relax in its field, at 0 K, with the film free along its normal and in shear but clamped in its plane. Constant forces cancel those that the first relaxation left.", "program": "Our DFT code (PAW, 500 eV)", "known_error": "The permittivity was a median of 4% from measurements at room temperature, on 39 crystals, but four of the five measured above 30 came out 18 to 110% too high. The inverse capacitance failed its check, and in trials on about 40 stacks a thicker film, a tighter relaxation or an electrode's finer k-mesh moved it by up to 0.8 m²/F, but for one that then fell into another structure. Along one direction, this crystal's permittivity was 110% too high in a stack and 230% in the bulk.", "warnings": ["Some of these results are doubtful; see the notes after them."], "why_null": "The film is too thin or uneven for one permittivity, which varies by 22% in its middle.", "errors_from_the_lines_bend_and_any_leak_alone": {"permittivity": 70.0, "inverse_capacitance_m2_per_F": 0.09}, "static_permittivity": null, "inverse_interface_capacitance_m2_per_F": 0.1, "added_oxide_thickness_A": 0.1, "notes_on_the_results": {"warnings": ["The gate stack's results may be inaccurate because the permittivity varies by 21.7% near the middle of the film. Use a thicker film of one material.", "So high a permittivity rests on a soft mode, and is very sensitive to the lattice and the temperature."]}}, "with_frozen_ions": {"method": "r²SCAN+rVV10, on 6×5 k-points with 0.15 eV of Gaussian smearing. A charged sheet over the film draws in 3×10¹² electrons per cm², and the values come from a straight line through the potential's change in the film. The ions are frozen.", "program": "Our DFT code (PAW, 500 eV)", "known_error": "The permittivity was 5% too high on average, against 36 measured crystals. This inverse capacitance wasn't compared with measurements. A k-mesh twice as fine moved it by up to 0.3 m²/F on ten electrodes. VASP repeated it within 0.5 on five of the six stacks that had a value in both codes.", "errors_from_the_lines_bend_and_any_leak_alone": {"permittivity": 0.07, "inverse_capacitance_m2_per_F": 0.2}, "electronic_permittivity": 7.45, "inverse_interface_capacitance_m2_per_F": -0.9, "added_oxide_thickness_A": -0.3}, "bulk_crystal": {"method": "The dielectric response of the film's bulk crystal in r²SCAN+rVV10, along the film's normal, at 0 K and in a fixed cell", "program": "our DFT code", "known_error": "Against measurements, the electronic value was 5% too high on average (41 crystals). The static one was a median of 5% off (43), but up to 60% too high where a mode is soft, and over three times too high in rutile.", "warnings": ["Some of these results are doubtful; see the notes after them."], "pressure_at_this_lattice_GPa": -1.0, "static_permittivity": 476.0, "electronic_permittivity": 7.46, "notes_on_the_results": {"warnings": ["The static dielectric tensor may be off by 0.2% because a polar mode is soft. Rerun with .accuracy('high') and without any SCF tolerance, then compare the two tensors."]}}, "structure": {"about": "As relaxed above. The first 54 atoms are the film's.", "cell_in_the_plane_A": [[4.587, 0.0], [0.0, 5.458]], "symbols": "O O Ti Ti O O O O Ti Ti O O O O Ti Ti O O O O Ti Ti O O O O Ti Ti O O O O Ti Ti O O O O Ti Ti O O O O Ti Ti O O O O Ti Ti O O Pt Pt Pt Pt Pt Pt Pt Pt Pt Pt Pt Pt Pt Pt Pt Pt Pt Pt Pt Pt", "positions_A": "1.26 0.65 38.86; 0.93 3.38 38.86; 0.18 1.95 38.06; 2.02 4.67 38.06; 3.15 3.00 37.41; 3.63 0.27 37.41; 1.33 4.53 36.38; 0.87 1.80 36.38; 4.42 0.20 35.71; 2.37 2.93 35.71; 3.14 1.41 34.91; 3.64 4.14 34.91; 1.36 2.94 33.95; 0.84 0.21 33.95; 0.01 4.15 33.16; 2.18 1.42 33.16; 3.14 5.28 32.43; 3.64 2.55 32.43; 1.34 1.33 31.45; 0.85 4.06 31.45; -0.09 2.49 30.72; 2.28 5.22 30.72; 3.14 3.68 29.95; 3.64 0.95 29.95; 1.35 5.19 28.98; 0.85 2.46 28.98; -0.03 0.92 28.21; 2.23 3.64 28.22; 3.14 2.08 27.47; 3.64 4.81 27.47; 1.35 3.59 26.50; 0.85 0.86 26.50; -0.06 4.76 25.75; 2.25 2.04 25.75; 3.14 0.48 24.99; 3.64 3.21 24.99; 1.35 1.99 24.02; 0.85 4.72 24.02; -0.05 3.15 23.26; 2.25 0.43 23.27; 3.14 4.34 22.51; 3.64 1.61 22.51; 1.34 0.39 21.54; 0.85 3.12 21.54; -0.04 1.57 20.78; 2.23 4.31 20.78; 3.14 2.74 20.04; 3.64 0.01 20.03; 1.32 4.26 19.07; 0.87 1.53 19.08; 4.53 5.32 18.33; 2.26 2.59 18.35; 3.27 1.22 17.66; 3.51 3.94 17.66; 1.38 3.46 6.00; 4.57 0.74 8.42; 1.11 5.40 10.83; 2.26 4.69 13.22; 1.05 5.39 15.75; 1.38 0.73 6.00; 4.57 3.47 8.42; 1.11 2.67 10.82; 2.26 1.97 13.21; 1.10 2.66 15.74; 3.67 4.82 6.00; 2.28 2.10 8.42; 3.41 1.30 10.80; 4.55 0.62 13.22; 3.36 1.29 15.59; 3.67 2.10 6.00; 2.28 4.83 8.42; 3.41 4.03 10.79; 4.55 3.35 13.20; 3.37 4.02 15.58"}, "notes_on_the_results": {"warnings": ["The electrode's bonds have changed by 0.17 Å rms since it was joined, so it may no longer have the named structure."]}, "run_times": ["structure search with the learned potential PET-MAD and D3 (74 atoms): 111 s on 16 vCPUs (AMD EPYC).", "r²SCAN+rVV10 relaxation of the stack in our DFT code (74 atoms): 706 s on 16 vCPUs (AMD EPYC).", "r²SCAN+rVV10 gating of the stack with frozen ions in our DFT code (74 atoms): 505 s on 16 vCPUs (Intel Xeon).", "r²SCAN+rVV10 gating of the stack with relaxed ions in our DFT code (74 atoms): 2,873 s on 32 vCPUs (AMD EPYC).", "r²SCAN+rVV10 dielectric response of the bulk crystal in our DFT code (6 atoms): 30 s on 16 vCPUs (Intel Xeon)."]}